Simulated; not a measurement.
{"formula": "Sr3Ni2Ga9", "space_group": "Immm", "property": "optical response and colour of a metal", "method": {"name": "r²SCAN", "program": "dft", "known_error": "In our tests on 21 metals, its reflectance near 633 nm missed the measured one by 4 percentage points in the median, but by 19 to 28 in copper, TiN and AuAl₂, and in an earlier test by 38 in VN."}, "notes": ["The spectrum is that of independent particles, without local fields or spin–orbit coupling. The free electrons' damping isn't calculated, but taken as 0.1 eV. The transitions between bands are smeared by 0.1 eV, and their lifetimes, which would smooth peaks and dips, are left out.", "A reflectance is a flat surface's at normal incidence, and the colour is that of its mirror reflection in daylight. They and ε are means over polarisations. The film is free-standing and has that mean ε, and the sunlight is AM1.5G. The sphere is far smaller than the wavelength, and a value for a range is a mean over photon energy.", "The lowest plasmon is taken as the first energy at which ε₁ rises through zero with an ε₂ under 2, or under 5 if that zero is sharp. The strongest peak of energy loss can lie far higher. Over 8 eV ε₁ often grazes zero, so the plasmon can be many eV wide, and another zero could have counted. Its energy hasn't been tested against measurement."], "values": {"unscreened_plasma_energy_of_free_electrons_eV": 3.63, "least_unscreened_plasma_energy_over_polarisations_eV": 2.65, "polarisation_of_plasmon_and_onset": "along a", "lowest_plasmon_eV": 13.04, "interband_onset_eV": null, "reflectance_percent": {"450 nm": 51, "550 nm": 56, "633 nm": 54, "650 nm": 54}, "permittivity_at_633_nm": {"ε1": -0.6, "ε2": 21}, "interband_ε2": {"0.5 eV": 72, "0.75 eV": 40, "1 eV": 37, "1.25 eV": 29, "1.5 eV": 24, "2 eV": 21, "3 eV": 14, "5 eV": 6.5}, "plasmonic_quality_−ε1/ε2_at_633_nm": 0.03, "colour_CIELAB": {"L*": 79, "a*": -2, "b*": 4, "C*": 4}, "sunlight_absorbed_by_an_opaque_piece_percent": 40, "daylight_through_a_10_nm_film_percent": 22, "width_of_hyperbolic_range_eV": 0.0, "absorption_of_a_small_sphere_in_water_um2_per_um3": {"400 to 700 nm": 16, "700 to 1350 nm": 5.6}, "mean_interband_ε2_from_800_to_2500_nm": 37}, "structure": {"cell": {"a": 4.241, "b": 10.614, "c": 12.375}, "sites": [["Sr", "2a", 0, 0, 0], ["Sr", "4i", 0, 0, 0.3094], ["Ni", "4h", 0, 0.2269, 0.5], ["Ga", "2d", 0.5, 0, 0.5], ["Ga", "8l", 0, 0.2873, 0.1134], ["Ga", "8l", 0, 0.3415, 0.3313]], "relaxed_in": "r²SCAN", "starting_structure": "a calculated one from the Alexandria database"}, "ground_state": {"method": "r²SCAN", "program": "dft", "energy_above_hull_meV_per_atom": 114, "magnetic_order": "none"}, "notes_on_the_results": {"notes": ["The free electrons' plasma energy is 3.63 eV (4.4 along a, 3.6 along b and 2.6 along c). The plasmon is given for light polarised along a, where the crystal conducts best. That polarisation's ε₁ first rises through zero at 1.35 eV, but with an ε₂ of 20 that is too damped to count as a plasmon. The lowest zero that is sharp, or has little loss, is the plasmon at 13.04 eV.", "For light polarised along a, the ε₂ of the transitions between bands is already over 1 at 0.3 eV, the lowest energy that is looked at, so no onset is given. A clear window, in which it stays under 1 just above the plasmon, is looked for only where the plasmon lies under 5 eV.", "At 633 nm, by axis, ε is 3.0 + 16i along a, −3.3 + 18i along b and −1.5 + 28i along c. Depending on the polarisation, it reflects 48% along a, 56% along b and 60% along c, a contrast of 12 points.", "The absorption of a small sphere of it in water has no strong, clear peak between 0.5 and 5 eV, but rises to 83 μm² per μm³ by 5 eV. The sphere's plasmon needs ε₁ near −3.5 and a small ε₂.", "From 1.35 eV to 2.59 eV, ε₁ is negative for one polarisation and positive for another, and that is the widest of several such stretches. But to count as hyperbolic it has to be larger in size than ε₂ in both, and no such range is 0.05 eV wide. Within that stretch it comes nearest at 2.00 eV, where ε is 3.2 + 17i along a, −3.9 + 18i along b and −1.7 + 28i along c."]}, "run_times": {"this_property": ["r²SCAN single point with independent-particle optics (14 atoms, 216 k-points, 108-point k-mesh for the optics, 199 bands, k·p interpolation between the k-points): 4.8 min on 4 vCPUs (Intel Xeon)."]}}